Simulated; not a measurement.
{"series": "surface segregation, as the dopant changes (crystal: Si; face: (001)-2×1; cover: H)", "what_changes": "the dopant", "about": "These values are gathered from the members' own records, and the series may have further members that aren't given here. A pair of members is compared in the methods that have both. The methods disagree on it if two put it in opposite orders, each by more than any stated margin, and it's otherwise too close to tell if one is within that margin. Signs are counted likewise. A percentage is null where the mean size is within the margin. Agreement between methods doesn't show that they're right.", "quantities": [{"quantity": "the segregation energy from a deep layer to the lowest site in the outermost layer of the atoms that it replaces, with any cover left in place, in eV", "methods_and_checks": ["Plane-wave PAW DFT on slabs in the DFT code, with no zero-point terms. The structures were relaxed with r²SCAN+rVV10, and any other method is a single point on those. This sort of step missed our check against measurements. Against 6 measured segregation enthalpies on Si(001) and Ge(001), r²SCAN+rVV10 was off by 0.29 eV on average (53% of their mean size), and too low in 4. On the same structures the error was 0.30 eV (53%) in HSE06-D3(BJ), 0.26 eV (47%) in rev-vdW-DF2, 0.28 eV (51%) in RPBE. Of 9 differences over 0.3 eV between those cases, r²SCAN+rVV10 had the right sign in 8, and was off by 0.39 eV (72%) on average. The references are all one laboratory's, from growth that may not have reached equilibrium, and no compound was checked. RPBE has no dispersion term, so can put a state that dispersion binds, as it does a large adsorbed molecule, far too high. The methods' agreement is therefore also counted without it. "], "members": [{"member": "As", "note": "The program warned of one of its states in HSE06-D3(BJ).", "r²SCAN+rVV10": 0.38, "HSE06-D3(BJ)": 0.34, "rev-vdW-DF2": 0.38, "RPBE": 0.41}, {"member": "C", "r²SCAN+rVV10": -0.94, "HSE06-D3(BJ)": -1.01, "rev-vdW-DF2": -0.85, "RPBE": -0.96, "ωB97M-V": -0.87}, {"member": "Ge", "r²SCAN+rVV10": 0.09, "HSE06-D3(BJ)": 0.09, "rev-vdW-DF2": 0.08, "RPBE": 0.07, "ωB97M-V": 0.11}, {"member": "P", "note": "The program warned of one of its states in HSE06-D3(BJ).", "r²SCAN+rVV10": 0.16, "HSE06-D3(BJ)": 0.05, "rev-vdW-DF2": 0.22, "RPBE": 0.25}, {"member": "S", "note": "Its own record lists a doubt.", "r²SCAN+rVV10": -0.55, "HSE06-D3(BJ)": -0.81, "rev-vdW-DF2": -0.47, "RPBE": -0.48}, {"member": "Te", "note": "Its own record lists a doubt.", "r²SCAN+rVV10": -0.86, "HSE06-D3(BJ)": -0.92, "rev-vdW-DF2": -0.77, "RPBE": -0.8}], "agreement": {"margin": 0.03, "all methods but RPBE": {"on_each_member's_sign": {"agree": 6, "disagree": 0}, "on_each_pair's_order": {"agree": 14, "disagree": 1}}, "all methods": {"on_each_member's_sign": {"agree": 6, "disagree": 0}, "on_each_pair's_order": {"agree": 14, "disagree": 1}}, "HSE06-D3(BJ) against r²SCAN+rVV10": {"on_each_member's_sign": {"agree": 6, "disagree": 0}, "on_each_pair's_order": {"agree": 14, "disagree": 1}, "mean_difference": -0.09, "mean_absolute_difference_as_percent_of_the_mean_size": 18.1, "mean_absolute_difference_in_changes_between_members_as_percent_of_their_mean_size": 14.8}, "rev-vdW-DF2 against r²SCAN+rVV10": {"on_each_member's_sign": {"agree": 6, "disagree": 0}, "on_each_pair's_order": {"agree": 15, "disagree": 0}, "mean_difference": 0.0517, "mean_absolute_difference_as_percent_of_the_mean_size": 11.1, "mean_absolute_difference_in_changes_between_members_as_percent_of_their_mean_size": 7.7}, "ωB97M-V against r²SCAN+rVV10": {"on_each_member's_sign": {"agree": 2, "disagree": 0}, "on_each_pair's_order": {"agree": 1, "disagree": 0}, "mean_difference": 0.045, "mean_absolute_difference_as_percent_of_the_mean_size": 8.7, "mean_absolute_difference_in_changes_between_members_as_percent_of_their_mean_size": 4.9}, "RPBE against r²SCAN+rVV10": {"on_each_member's_sign": {"agree": 6, "disagree": 0}, "on_each_pair's_order": {"agree": 15, "disagree": 0}, "mean_difference": 0.035, "mean_absolute_difference_as_percent_of_the_mean_size": 9.7, "mean_absolute_difference_in_changes_between_members_as_percent_of_their_mean_size": 8.3}}}, {"quantity": "the segregation energy from a deep layer to the lowest site in the second outermost layer of the atoms that it replaces, with any cover left in place, in eV", "methods_and_checks": ["Plane-wave PAW DFT on slabs in the DFT code, with no zero-point terms. The structures were relaxed with r²SCAN+rVV10, and any other method is a single point on those. This sort of step missed our check against measurements. Against 6 measured segregation enthalpies on Si(001) and Ge(001), r²SCAN+rVV10 was off by 0.29 eV on average (53% of their mean size), and too low in 4. On the same structures the error was 0.30 eV (53%) in HSE06-D3(BJ), 0.26 eV (47%) in rev-vdW-DF2, 0.28 eV (51%) in RPBE. Of 9 differences over 0.3 eV between those cases, r²SCAN+rVV10 had the right sign in 8, and was off by 0.39 eV (72%) on average. The references are all one laboratory's, from growth that may not have reached equilibrium, and no compound was checked. RPBE has no dispersion term, so can put a state that dispersion binds, as it does a large adsorbed molecule, far too high. The methods' agreement is therefore also counted without it. "], "members": [{"member": "As", "note": "The program warned of one of its states in HSE06-D3(BJ).", "r²SCAN+rVV10": 0.0, "HSE06-D3(BJ)": 0.0, "rev-vdW-DF2": 0.01, "RPBE": 0.01}, {"member": "C", "r²SCAN+rVV10": -0.49, "HSE06-D3(BJ)": -0.51, "rev-vdW-DF2": -0.46, "RPBE": -0.49, "ωB97M-V": -0.48}, {"member": "Ge", "r²SCAN+rVV10": -0.02, "HSE06-D3(BJ)": -0.02, "rev-vdW-DF2": -0.03, "RPBE": -0.02, "ωB97M-V": -0.02}, {"member": "P", "note": "The program warned of one of its states in HSE06-D3(BJ).", "r²SCAN+rVV10": -0.02, "HSE06-D3(BJ)": -0.06, "rev-vdW-DF2": 0.0, "RPBE": 0.01}, {"member": "S", "note": "Its own record lists a doubt.", "r²SCAN+rVV10": -0.23, "HSE06-D3(BJ)": -0.38, "rev-vdW-DF2": -0.18, "RPBE": -0.21}, {"member": "Te", "note": "Its own record lists a doubt.", "r²SCAN+rVV10": -0.4, "HSE06-D3(BJ)": -0.39, "rev-vdW-DF2": -0.37, "RPBE": -0.38}], "agreement": {"margin": 0.03, "all methods but RPBE": {"on_each_member's_sign": {"agree": 3, "disagree": 0, "too_close_to_tell": 3}, "on_each_pair's_order": {"agree": 11, "disagree": 0, "too_close_to_tell": 4}}, "all methods": {"on_each_member's_sign": {"agree": 3, "disagree": 0, "too_close_to_tell": 3}, "on_each_pair's_order": {"agree": 11, "disagree": 0, "too_close_to_tell": 4}}, "HSE06-D3(BJ) against r²SCAN+rVV10": {"on_each_member's_sign": {"agree": 3, "disagree": 0, "too_close_to_tell": 3}, "on_each_pair's_order": {"agree": 11, "disagree": 0, "too_close_to_tell": 4}, "mean_difference": -0.0333, "mean_absolute_difference_as_percent_of_the_mean_size": 19.0, "mean_absolute_difference_in_changes_between_members_as_percent_of_their_mean_size": 24.7}, "rev-vdW-DF2 against r²SCAN+rVV10": {"on_each_member's_sign": {"agree": 3, "disagree": 0, "too_close_to_tell": 3}, "on_each_pair's_order": {"agree": 12, "disagree": 0, "too_close_to_tell": 3}, "mean_difference": 0.0217, "mean_absolute_difference_as_percent_of_the_mean_size": 12.9, "mean_absolute_difference_in_changes_between_members_as_percent_of_their_mean_size": 9.7}, "ωB97M-V against r²SCAN+rVV10": {"on_each_member's_sign": {"agree": 1, "disagree": 0, "too_close_to_tell": 1}, "on_each_pair's_order": {"agree": 1, "disagree": 0}, "mean_difference": 0.005, "mean_absolute_difference_as_percent_of_the_mean_size": 2.0, "mean_absolute_difference_in_changes_between_members_as_percent_of_their_mean_size": 2.1}, "RPBE against r²SCAN+rVV10": {"on_each_member's_sign": {"agree": 3, "disagree": 0, "too_close_to_tell": 3}, "on_each_pair's_order": {"agree": 12, "disagree": 0, "too_close_to_tell": 3}, "mean_difference": 0.0133, "mean_absolute_difference_as_percent_of_the_mean_size": 6.9, "mean_absolute_difference_in_changes_between_members_as_percent_of_their_mean_size": 5.8}}}, {"quantity": "the segregation energy from a deep layer to a bare top site, whose covering atom goes to the gas as half a molecule, in eV", "methods_and_checks": ["Plane-wave PAW DFT on slabs in the DFT code, with no zero-point terms. The structures were relaxed with r²SCAN+rVV10, and any other method is a single point on those. This sort of step missed our check against measurements. Against 6 measured segregation enthalpies on Si(001) and Ge(001), r²SCAN+rVV10 was off by 0.29 eV on average (53% of their mean size), and too low in 4. On the same structures the error was 0.30 eV (53%) in HSE06-D3(BJ), 0.26 eV (47%) in rev-vdW-DF2, 0.28 eV (51%) in RPBE. Of 9 differences over 0.3 eV between those cases, r²SCAN+rVV10 had the right sign in 8, and was off by 0.39 eV (72%) on average. The references are all one laboratory's, from growth that may not have reached equilibrium, and no compound was checked. RPBE has no dispersion term, so can put a state that dispersion binds, as it does a large adsorbed molecule, far too high. The methods' agreement is therefore also counted without it. "], "members": [{"member": "As", "note": "The program warned of one of its states in HSE06-D3(BJ).", "r²SCAN+rVV10": -0.9, "HSE06-D3(BJ)": -0.95, "rev-vdW-DF2": -0.9, "RPBE": -1.0}, {"member": "P", "note": "The program warned of one of its states in HSE06-D3(BJ).", "r²SCAN+rVV10": -0.7, "HSE06-D3(BJ)": -0.79, "rev-vdW-DF2": -0.66, "RPBE": -0.78}, {"member": "S", "note": "Its own record lists a doubt. The program warned of one of its states in HSE06-D3(BJ).", "r²SCAN+rVV10": -1.24, "HSE06-D3(BJ)": -1.38, "rev-vdW-DF2": -1.08, "RPBE": -1.21}, {"member": "Te", "note": "Its own record lists a doubt. The program warned of one of its states in HSE06-D3(BJ).", "r²SCAN+rVV10": -1.55, "HSE06-D3(BJ)": -1.52, "rev-vdW-DF2": -1.47, "RPBE": -1.57}], "agreement": {"margin": 0.03, "all methods but RPBE": {"on_each_member's_sign": {"agree": 4, "disagree": 0}, "on_each_pair's_order": {"agree": 6, "disagree": 0}}, "all methods": {"on_each_member's_sign": {"agree": 4, "disagree": 0}, "on_each_pair's_order": {"agree": 6, "disagree": 0}}, "HSE06-D3(BJ) against r²SCAN+rVV10": {"on_each_member's_sign": {"agree": 4, "disagree": 0}, "on_each_pair's_order": {"agree": 6, "disagree": 0}, "mean_difference": -0.0625, "mean_absolute_difference_as_percent_of_the_mean_size": 7.1, "mean_absolute_difference_in_changes_between_members_as_percent_of_their_mean_size": 19.0}, "rev-vdW-DF2 against r²SCAN+rVV10": {"on_each_member's_sign": {"agree": 4, "disagree": 0}, "on_each_pair's_order": {"agree": 6, "disagree": 0}, "mean_difference": 0.07, "mean_absolute_difference_as_percent_of_the_mean_size": 6.4, "mean_absolute_difference_in_changes_between_members_as_percent_of_their_mean_size": 18.0}, "RPBE against r²SCAN+rVV10": {"on_each_member's_sign": {"agree": 4, "disagree": 0}, "on_each_pair's_order": {"agree": 6, "disagree": 0}, "mean_difference": -0.0425, "mean_absolute_difference_as_percent_of_the_mean_size": 5.2, "mean_absolute_difference_in_changes_between_members_as_percent_of_their_mean_size": 15.6}}}]}